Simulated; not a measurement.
{"formula": "Sr2NbVO6", "space_group": "I4/m", "property": "Bader charges", "method": {"name": "r²SCAN+U (U = 1 eV on V), with Bader's analysis of the density", "program": "our DFT code", "known_error": "In our tests on over 100 crystals, our DFT code's and VASP's mean charges of an element differed by 0.01 e in the median, and by about 0.3 e at most, in perchlorates, where our DFT code's match a calculation with all the electrons."}, "notes": ["A Bader charge is not an oxidation state: in a salt it's usually smaller, and in an alloy it also counts how the atoms share the space.", "Our own script averages the atoms' charges, and gives any maximum of the density on a bond between two like atoms of a non-metal or metalloid to those atoms.", "The remaining notes are on the crystal's structure and ground state.", "In our tests on oxides, the gap in r²SCAN with a U missed measured ones by 0.5 eV on average, and was about as often too wide as too narrow.", "r²SCAN+U can choose the wrong magnetic order, or give one to a crystal that really has none.", "With a U, an order of the d orbitals can distort a crystal far more than it really does."], "values": {"mean_charges_e": {"Sr": 1.63, "Nb": 2.81, "V": 1.99, "O": -1.34}, "mean_basin_volumes_Å3": {"Sr": 15.7, "Nb": 8.7, "V": 7.6, "O": 12.7}}, "structure": {"cell": {"a": 5.546, "c": 8.082}, "sites": [["Sr", "4d", 0, 0.5, 0.25], ["Nb", "2a", 0, 0, 0], ["V", "2b", 0, 0, 0.5], ["O", "4e", 0, 0, 0.2454], ["O", "8h", 0.2149, 0.2863, 0]], "relaxed_in": "r²SCAN+U (U = 1 eV on V)", "starting_structure": "a calculated one from the Open Quantum Materials Database"}, "ground_state": {"method": "r²SCAN+U", "program": "our DFT code", "energy_above_hull_meV_per_atom": 0, "magnetic_order": "antiferromagnetic"}, "notes_on_the_results": {"notes": ["The remaining notes are on the crystal's structure and ground state.", "The crystal's relaxation began in space group Fm-3m with 10 atoms in the primitive cell, and didn't keep that symmetry."]}, "run_times": {"this_property": ["Our DFT code, r²SCAN+U single point with Bader charges (20 atoms, 150 k-points, spin-polarised): 47 s on 16 vCPUs (AMD EPYC)."]}}